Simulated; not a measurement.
{"formula": "BiAsS3", "space_group": "Pnma", "property": "spin–orbit splittings at the band edges", "method": {"name": "r²SCAN with spin–orbit coupling", "program": "dft", "known_error": "In our tests on 11 semiconductors with no atom heavier than tellurium, r²SCAN's split-off energies were typically 5% under the measured ones (in Carrier and Wei, arXiv:cond-mat/0403409), while its gaps are usually too narrow, and its spin splittings have had only one test against measurement (Sakano et al., arXiv:1205.3005)."}, "notes": ["The bands, and so the gap, were made self-consistent with spin–orbit coupling, with no atom moved.", "The crystal has an inversion, which with time reversal keeps every level twofold, so no band's spins are split.", "Coordinates of k are in the reciprocal axes of the conventional cell.", "The remaining notes are on the crystal's structure and ground state.", "With spin–orbit coupling a gap in r²SCAN+rVV10 is usually too narrow, so it needn't be nearer the real one than the gap without."], "caution": "The crystal's structure or ground state is in some doubt; see the notes after the results.", "structure": {"cell": {"a": 9.406, "b": 3.783, "c": 13.197}, "sites": [["Bi", "4c", 0.0041, 0.25, 0.1391], ["As", "4c", 0.1549, 0.25, 0.5696], ["S", "4c", 0.1611, 0.25, 0.973], ["S", "4c", 0.3028, 0.25, 0.7099], ["S", "4c", 0.4859, 0.25, 0.1263]], "relaxed_in": "r²SCAN+rVV10", "starting_structure": "a calculated one from the Alexandria database"}, "values": {"r²SCAN_gap_without_the_coupling_eV": 1.03, "r²SCAN_gap_with_the_coupling_eV": 0.92, "valence_top_at": "near k = (0, 0.18, 0)", "conduction_bottom_at": "near k = (0.44, 0, 0)", "valence_spin_splitting_meV": 0, "valence_spin_splitting_coefficient_α_eV_Å": 0, "conduction_spin_splitting_meV": 0, "conduction_spin_splitting_coefficient_α_eV_Å": 0}, "ground_state": {"method": "r²SCAN+rVV10", "program": "dft", "energy_above_hull_meV_per_atom": 49, "magnetic_order": "none"}, "notes_on_the_results": {"notes": ["Without the coupling, neither edge is a threefold level that lies clear of the other bands, so no split-off energy is given.", "The remaining notes are on the crystal's structure and ground state.", "Spin–orbit coupling narrows the gap in r²SCAN+rVV10 little, if at all. In our tests on such compounds of Pb, Bi or Po, that gap was typically 20 to 30% narrower than HSE06's, which may itself be too wide."]}, "run_times": {"this_property": ["r²SCAN single point, 2 runs (20 atoms): 10 s (20 k-points) and 21 s (84 k-points) on 4 vCPUs (AMD EPYC).", "r²SCAN single point with band energies, 3 runs (20 atoms, 20 k-points): from 8 s (bands at 26 k-points) to 15 s (bands at 68 k-points) on 16 vCPUs (AMD EPYC), summing to 31 s.", "r²SCAN single point with band energies (20 atoms, 20 k-points, bands at 7 k-points): 11 s on 4 vCPUs (AMD EPYC).", "r²SCAN+SOC single point with band energies (20 atoms, 20 k-points, with a search for the band edges over many further k-points): 23 s on 16 vCPUs (AMD EPYC).", "Together these used 17 vCPU-minutes."]}}